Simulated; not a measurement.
{"formula": "Pr2RuOsP2O2", "space_group": "P-4m2", "property": "relaxed structure and formation energy", "method": {"name": "r²SCAN", "program": "our DFT code", "known_error": "On compounds of trivalent lanthanides with 4f in the core in our tests, it missed measured volumes by 1.5% and five formation enthalpies by 0.1 eV per atom on average. Its competing phases and elements may have used any of our builds. Put on one zero, their energies agreed within 0.13 meV per atom in nine of ten, but about one magnetic run in fifty ended in another state."}, "notes": ["A learned potential took the relaxation's first steps, and DFT finished it. No distortion of lower symmetry was looked for, except any that an order of spins or orbitals brings, so the crystal may be unstable against one.", "The values with spin–orbit coupling rest on a further run, with no atom moved. All the others leave it out. The coupling's change in the states at the Fermi level is from a coarse mesh of k-points, which in our tests left it up to 0.06 per eV per atom off.", "The hull is built from a list of measured and predicted phases of these elements, in the same method. Most of those were relaxed by a learned potential and then loosely by DFT, which in a few left the potential's cell as it was.", "The states at the Fermi level are averaged over about 0.1 eV.", "A label such as O1 counts that element's sites, in the structure's order.", "Our list of phases has no other structure of this formula, so none was compared.", "Pr is calculated as trivalent, with its 4f electrons held in the core, so their moment and levels are left out. Its PAW file is pslibrary's, regenerated with an added f projector that was set by agreement with VASP.", "Holding 4f in the core leaves false steps in formation energy from one lanthanide to the next. In our tests against measurement, and relative to La₂O₃, the sesquioxides in plain r²SCAN are bound too weakly by 0.4 eV for each Pr, 0.25 for Nd and 0.1 for Sm, and too strongly by up to 0.1 for Tb to Er and 0.2 for Tm. Gd's and Lu's, with 4f in the valence, are 0.15 and 0.2 too weak on that scale. The steps are smaller in alloys. The energy above the hull mostly cancels these steps. A frozen 4f shell overstates the lanthanides' contraction.", "Its values with spin–orbit coupling are our DFT code's without it, plus the changes that VASP finds in r²SCAN, since our DFT code can't add it with our PAW files that hold 4f electrons in the core."], "values": {"formation_energy_eV_per_atom": -2.075, "energy_above_hull_meV_per_atom": 0, "band_gap_eV": 0.0, "states_at_fermi_level_per_eV_per_atom": 0.23, "unenhanced_sommerfeld_coefficient_mJ_per_K2_per_mol_of_atoms": 0.55, "density_g_per_cm3": 8.09, "volume_Å3_per_atom": 17.12, "magnetic_order_without_4f_moments": "none", "formation_energy_with_spin_orbit_eV_per_atom": -2.07, "band_gap_with_spin_orbit_eV": 0.0, "states_at_fermi_level_with_spin_orbit_per_eV_per_atom": 0.2, "dimensions_of_bonding": 3, "is_polar": false, "nearest_neighbours_Å": {"Os–P": 2.33, "Ru–P": 2.33, "Pr–O": 2.35}, "neighbours": {"Pr": "4 O at 2.35 Å and 4 P at 3.39 Å", "Ru": "4 P at 2.33 Å and 4 Os at 2.86 Å [RuP₄ tetrahedron, angles 104 to 120°]", "Os": "4 P at 2.33 Å and 4 Ru at 2.86 Å [OsP₄ tetrahedron, angles 104 to 120°]", "P": "2 Ru at 2.33 Å, 2 Os at 2.33 Å and 4 Pr at 3.39 Å", "O1": "4 Pr at 2.35 Å", "O2": "4 Pr at 2.35 Å"}, "shortest_distances_of_other_pairs_Å": {"Pr–Ru": 3.6, "Pr–Os": 3.6, "Pr–Pr": 3.74}, "lowest_mixture_of_other_formulas": [{"formula": "PrOsPO", "space_group": "P4/nmm", "share_of_atoms": 0.5, "formation_energy_eV_per_atom": -1.986, "structure_is_from": "the Materials Project"}, {"formula": "PrRuPO", "space_group": "P4/nmm", "share_of_atoms": 0.5, "formation_energy_eV_per_atom": -2.154, "structure_is_by_analogy": true}], "energy_above_that_mixture_meV_per_atom": -4}, "structure": {"cell": {"a": 4.043, "c": 8.382}, "sites": [["Pr", "2g", 0, 0.5, 0.3559], ["Ru", "1a", 0, 0, 0], ["Os", "1b", 0.5, 0.5, 0], ["P", "2g", 0, 0.5, 0.8613], ["O", "1c", 0.5, 0.5, 0.5], ["O", "1d", 0, 0, 0.5]], "relaxed_in": "r²SCAN", "before_relaxation": {"source": "a calculated one from the Open Quantum Materials Database", "space_group": "P-4m2", "cell": {"a": 4.048, "c": 8.324}, "sites": [["Pr", "2g", 0, 0.5, 0.3557], ["Ru", "1a", 0, 0, 0], ["Os", "1b", 0.5, 0.5, 0], ["P", "2g", 0, 0.5, 0.8572], ["O", "1c", 0.5, 0.5, 0.5], ["O", "1d", 0, 0, 0.5]]}}, "notes_on_the_results": {"notes": ["Through its 4 P and 4 O, Pr shares faces with 4 Pr, edges with 4 Pr, 2 Ru and 2 Os, and corners with 4 Pr, 4 Ru and 4 Os. Through its 4 P, Ru shares edges with 4 Pr and 4 Os, and corners with 8 Pr and 4 Ru (Ru–P–Ru 120°). Through its 4 P, Os shares edges with 4 Pr and 4 Ru, and corners with 8 Pr and 4 Os (Os–P–Os 120°).", "The formation energy is relative to double hcp Pr, hcp Ru, hcp Os, black P (measured enthalpies usually start from red P or else from white P, which lies higher) and O₂ molecules.", "No lower state came from starting with parallel or opposed spins.", "Its electrons could fill whole bands, but these overlap the next by at least 1.05 eV."]}, "run_times": {"relaxation_and_ground_state": ["The learned potential PET-OMat, first guess at the structure, which DFT may not use (8 atoms): 6 s on 4 vCPUs (AMD EPYC).", "Our DFT code, r²SCAN single point, 11 runs: from 11 s (8 atoms, 216 k-points, light settings) to 86 s (16 atoms, 144 k-points, spin-polarised, light settings) on 4 vCPUs (Intel Xeon), summing to 6.1 min.", "Our DFT code, r²SCAN single point (16 atoms, 144 k-points, spin-polarised, light settings): 28 s on 16 vCPUs (Intel Xeon).", "Our DFT code, r²SCAN relaxation (8 atoms, 294 k-points, 6 steps): 28 s on 4 vCPUs (Intel Xeon).", "Our DFT code, r²SCAN relaxation (8 atoms, 648 k-points, 6 steps): 16 s on 16 vCPUs (Intel Xeon).", "Our DFT code, r²SCAN single point with band energies (8 atoms, 300 k-points, bands at 160 k-points): 27 s on 4 vCPUs (Intel Xeon)."]}}